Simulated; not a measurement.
{"formula": "Ba2BiSnS5", "space_group": "Cmc2_1", "property": "relaxed structure and formation energy", "method": {"name": "r²SCAN+rVV10", "program": "dft"}, "notes": ["A learned potential took the relaxation's first steps, and DFT finished it. No distortion of lower symmetry was looked for, except any that an order of spins or orbitals brings, so the crystal may be unstable against one.", "The values with spin–orbit coupling rest on a further run, with no atom moved. All the others leave it out. In our tests on four compounds of Pb, formation energies lay 0.12 eV per atom below measured enthalpies on average without the coupling, and 0.03 below with it.", "The hull is built from a list of measured and predicted phases of these elements, in the same method. Most of those were relaxed by a learned potential and then loosely by DFT, which in a few left the potential's cell as it was.", "Without spin–orbit coupling, which lowers free atoms of Tl, Pb, Bi and Po, the cohesive energy is too high.", "The states at the Fermi level are averaged over about 0.1 eV.", "A label such as Ba1 counts that element's sites, in the structure's order.", "Our list of phases has no other structure of this formula, so none was compared."], "values": {"formation_energy_eV_per_atom": -1.393, "energy_above_hull_meV_per_atom": 32, "cohesive_energy_eV_per_atom": 4.27, "band_gap_eV": 0.0, "states_at_fermi_level_per_eV_per_atom": 0.17, "unenhanced_sommerfeld_coefficient_mJ_per_K2_per_mol_of_atoms": 0.39, "density_g_per_cm3": 5.1, "volume_Å3_per_atom": 27.61, "magnetic_order": "none", "formation_energy_with_spin_orbit_eV_per_atom": -1.361, "band_gap_with_spin_orbit_eV": 0.0, "states_at_fermi_level_with_spin_orbit_per_eV_per_atom": 0.19, "dimensions_of_bonding": 3, "is_polar": true, "nearest_neighbours_Å": {"Sn–S": 2.44, "Bi–S": 2.57, "Ba–S": 3.14}, "neighbours": {"Ba1": "8 S at 3.14 to 3.41 Å", "Ba2": "9 S at 3.20 to 4.07 Å and 1 Bi at 3.89 Å", "Bi": "6 S at 2.57 to 3.19 Å [BiS₆ octahedron, uneven bonds, angles 78 to 105°]", "Sn": "4 S (1 at 2.44, 2 at 2.49 and 1 at 2.56 Å) [SnS₄, with angles of 91, 105, 109 and 130°]", "S1": "2 Sn at 2.49 Å (130° apart), 1 Bi at 3.19 Å and 3 Ba (1 at 3.34, 1 at 3.73 and 1 at 4.07 Å)", "S2": "2 Bi at 2.84 Å (105° apart) and 3 Ba (1 at 3.14 and 2 at 3.27 Å)", "S3": "1 Sn at 2.56 Å, 2 Bi at 3.01 Å and 3 Ba (2 at 3.41 and 1 at 3.46 Å)", "S4": "1 Bi at 2.57 Å and 4 Ba (2 at 3.24 and 2 at 3.26 Å)", "S5": "1 Sn at 2.44 Å and 4 Ba (2 at 3.20 and 2 at 3.25 Å)"}, "shortest_distances_of_other_pairs_Å": {"Bi–Sn": 3.8}, "lowest_mixture_of_other_formulas": [{"formula": "BaBi2S4", "space_group": "P-6", "share_of_atoms": 0.389, "formation_energy_eV_per_atom": -1.084, "structure_is_from": "the Materials Project"}, {"formula": "Ba2SnS4", "space_group": "P2_1/c", "share_of_atoms": 0.389, "formation_energy_eV_per_atom": -1.707, "structure_is_from": "the Materials Project"}, {"formula": "BaSnS2", "space_group": "P2_1/c", "share_of_atoms": 0.222, "formation_energy_eV_per_atom": -1.53, "structure_is_from": "the Materials Project"}], "energy_above_that_mixture_meV_per_atom": 32}, "structure": {"cell": {"a": 4.499, "b": 17.994, "c": 12.276}, "sites": [["Ba", "4a", 0, 0.1137, 0], ["Ba", "4a", 0, 0.1269, 0.3762], ["Bi", "4a", 0, 0.217, 0.6641], ["Sn", "4a", 0, 0.4459, 0.2359], ["S", "4a", 0, 0.04, 0.6521], ["S", "4a", 0, 0.2877, 0.0231], ["S", "4a", 0, 0.3154, 0.3194], ["S", "4a", 0, 0.359, 0.6855], ["S", "4a", 0, 0.4969, 0.9159]], "relaxed_in": "r²SCAN+rVV10", "before_relaxation": {"source": "a calculated one from the Alexandria database", "space_group": "Cmc2_1", "cell": {"a": 4.495, "b": 18.343, "c": 12.615}, "sites": [["Ba", "4a", 0, 0.1146, 0], ["Ba", "4a", 0, 0.1285, 0.3724], ["Bi", "4a", 0, 0.2157, 0.6601], ["Sn", "4a", 0, 0.445, 0.2352], ["S", "4a", 0, 0.0408, 0.6483], ["S", "4a", 0, 0.2873, 0.0218], ["S", "4a", 0, 0.3171, 0.3148], ["S", "4a", 0, 0.3571, 0.6834], ["S", "4a", 0, 0.4969, 0.9104]]}}, "notes_on_the_results": {"notes": ["Through its 8 S, Ba1 shares faces with 4 Ba, edges with 2 Ba, 3 Bi and 2 Sn, and corners with 4 Ba, 3 Bi and 2 Sn. Through its 9 S, Ba2 shares faces with 4 Ba and 1 Bi, edges with 2 Ba, 2 Bi and 2 Sn, and corners with 6 Ba, 3 Bi and 3 Sn. Through its 6 S, Bi shares a face with 1 Ba, edges with 5 Ba, 2 Bi and 2 Sn, and corners with 6 Ba. Through its 4 S, Sn shares edges with 4 Ba and 2 Bi, and corners with 5 Ba and 2 Sn (Sn–S–Sn 130°).", "The formation energy is relative to bcc Ba, rhombohedral Bi, grey Sn and orthorhombic S₈.", "No moments survive from a start with parallel spins."], "on_the_method": {"known_error": "On compounds with a large volume per atom in our tests, it missed measured formation enthalpies by 0.06 eV per atom and volumes by 1.7% on average. Its competing phases and elements may have used any of our builds. Put on one zero, their energies agreed within 0.13 meV per atom in nine of ten, but about one magnetic run in fifty ended in another state."}}, "run_times": {"relaxation_and_ground_state": ["The learned potential PET-MAD, first guess at the structure, which DFT may not use (18 atoms): 9 s on 4 vCPUs (AMD EPYC).", "r²SCAN+rVV10 single point (18 atoms, 24 k-points, spin-polarised): 27 s on 4 vCPUs (AMD EPYC).", "r²SCAN+rVV10 single point, 3 runs (18 atoms): from 10 s (80 k-points, light settings) to 17 s (180 k-points) on 16 vCPUs (AMD EPYC), summing to 43 s.", "r²SCAN+rVV10 relaxation, 2 runs (18 atoms): 23 s (80 k-points, 7 steps) and 43 s (180 k-points, 6 steps) on 16 vCPUs (AMD EPYC).", "r²SCAN+rVV10 single point with band energies (18 atoms, 120 k-points, bands at 118 k-points): 37 s on 16 vCPUs (AMD EPYC).", "r²SCAN+rVV10 single point with density of states (18 atoms, 60 k-points, 480-point k-mesh for the density of states): 34 s on 16 vCPUs (AMD EPYC).", "r²SCAN+rVV10+SOC single point with density of states (18 atoms, 60 k-points, 480-point k-mesh for the density of states): 94 s on 16 vCPUs (AMD EPYC).", "Together these used 75 vCPU-minutes."]}}